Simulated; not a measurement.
{"formula": "Ca2IrAuN", "space_group": "P4/mmm", "property": "Mössbauer parameters", "of": {"nucleus": "197Au"}, "method": {"name": "r²SCAN", "program": "dft", "known_error": "Those of linear gold(I) were 11 to 38% too small, and those of square-planar gold(III) up to 1.9 mm/s off, most of all where the measured one is near zero."}, "notes": ["Spin–orbit coupling is left out, which can move the gradients at and beside Ir and Au. In our tests it moved some heavy elements' by next to nothing, and Bi's in Bi₂Se₃ by over half.", "The line was fitted to shifts from −1.47 to +2.45 mm/s, so one outside that range may be further off."], "structure": {"cell": {"a": 5.041, "c": 3.752}, "sites": [["Ca", "2e", 0, 0.5, 0.5], ["Ir", "1a", 0, 0, 0], ["Au", "1c", 0.5, 0.5, 0], ["N", "1b", 0, 0, 0.5]], "relaxed_in": "r²SCAN", "starting_structure": "a calculated one from the Open Quantum Materials Database"}, "values": {"sites": {"Au": {"isomer_shift_mm_per_s": null, "quadrupole_splitting_mm_per_s": -0.47, "Vzz_1e21_V_per_m2": -4.46, "asymmetry": 0, "Vzz_axis": "along c"}}}, "ground_state": {"method": "r²SCAN", "program": "dft", "energy_above_hull_meV_per_atom": 0, "magnetic_order": "none"}, "notes_on_the_results": {"notes": ["The parameters are for atoms at rest. Velocities are for the γ ray of 77.3 keV. The splitting has the sign of eQVzz, for the ground level's tabulated quadrupole moment Q of +547 mb (Stone, IAEA, INDC(NDS)-0833, 2021).", "At Au the isomer shift comes out as +6.54 mm/s.", "At Au, a coarser mesh of k-points changes the quadrupole splitting by 0.04 mm/s.", "By Löwdin's projections in the DFT code, Au's d orbitals hold 9.74 electrons, and dxy + dx²−y² − (dxz + dyz)/2 − dz² is +0.02, with z along the axis of Vzz. These counts move charge from anions to cations, so they compare only between sites with like neighbours, and to about 0.03 electron. A positive imbalance makes Vzz more positive, but uneven p orbitals, which aren't counted, often outweigh it.", "The isomer shift is against a source in Pt, from the density at the nucleus by a straight line that is fitted to the measured shifts of 12 sites. It misses those by nearly a fifth of their range, so the shift isn't given as a value."]}, "run_times": {"this_property": ["r²SCAN single point with electric field gradients (5 atoms, 3,840 k-points): 35 s on 4 vCPUs (Intel Xeon).", "r²SCAN single point with electric field gradients on a coarser k-mesh as a check (5 atoms, 1,944 k-points): 33 s on 4 vCPUs (Intel Xeon).", "r²SCAN single point (5 atoms, 882 k-points): 13 s on 4 vCPUs (AMD EPYC).", "Together these used 5.4 vCPU-minutes."]}}